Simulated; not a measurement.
{"formula": "LaCeBr4", "space_group": "P2/m", "property": "surface energy and work function", "of": {"face": "(1 0 0)", "terminations": ["Br, with Ce at 1.76 Å beneath it as cut", "Br, with La at 1.79 Å beneath it as cut"]}, "method": {"name": "r²SCAN+rVV10 on a slab", "program": "dft", "known_error": "In our r²SCAN tests on four faces of Fe and Ni, work functions were 0.25 to 1.0 eV too low, and Fe's mean surface energy matched measurement; other magnets' are untested."}, "notes": ["The slab was started in the crystal's magnetic order, and no other was tried at the face.", "Its f electrons can settle in other orbitals than the crystal's, which isn't checked directly. In our tests that moved a metal's surface energy by about 0.1 J/m², and made an oxide's far too high.", "The surface stress is rough: in our test on one face of a metal, it went from 0.8 to 1.9 N/m with the mesh and the thickness.", "Layers, chains or molecules can stay where the learned potential left them, with forces under the limit, so the outer atoms' moves are unsure.", "The moments are sizes, for each element's outermost atoms, however deep those lie. Each is within a sphere whose radius is about 0.4 of its atom's shortest bond, so a change in that bond at the face changes the value by that alone.", "The cut isn't flat, but goes round some atoms.", "The cut breaks 3.4 Ce–Br (3.01 Å) and 3.4 La–Br (3.03 Å) bonds per nm², for the two new faces together.", "The slab's two sides differ, so its energy and stress are their means, and any pair of numbers is in the order of the terminations.", "The slab is bare and stoichiometric. A learned potential (PET-OMat) chose its cut and starting positions, from which r²SCAN+rVV10 relaxed it, with its middle held. A reconstruction may have been missed, and no other thickness was tried.", "The remaining notes are on the crystal's structure and ground state.", "r²SCAN leaves the 4f electron of trivalent Ce at the Fermi level, which can make an insulator a metal. A partly filled 4f shell has several states in r²SCAN, and a calculation can end in one that is up to 0.1 eV per atom above the lowest.", "Without a U, r²SCAN+rVV10 can turn an insulating oxide or halide with moments into a metal.", "r²SCAN+rVV10 can give a metal moments that are too large, or that the real one lacks, and can choose the wrong order."], "caution": "The crystal's structure or ground state is in some doubt; see the notes after the results.", "structure": {"cell": {"a": 7.166, "b": 4.018, "c": 7.256, "beta": 108.81}, "sites": [["La", "1a", 0, 0, 0], ["Ce", "1e", 0.5, 0.5, 0], ["Br", "2m", 0.2407, 0, 0.7254], ["Br", "2n", 0.2643, 0.5, 0.2765]], "relaxed_in": "r²SCAN+rVV10", "starting_structure": "a calculated one from the Alexandria database", "slab": {"atoms": 12, "thickness_A": 13.6, "surface_cell": {"a": 4.02, "b": 7.26, "gamma": 90.0}}}, "values": {"mean_surface_energy_J_per_m2": 0.33, "work_function_eV": [4.13, 4.12], "mean_tensile_surface_stress_averaged_over_directions_N_per_m": -0.7, "outer_atoms_move_out_from_slab_middle_A": [{"Br": -0.03}, {"Br": -0.06}], "moment_within_spheres_of_topmost_atoms_μB": [{"Ce": 1.38}, {"Ce": 1.44}], "their_moment_within_spheres_in_the_crystal_μB": [{"Ce": 1.33}, {"Ce": 1.33}]}, "ground_state": {"method": "r²SCAN+rVV10", "program": "dft", "energy_above_hull_meV_per_atom": 104, "magnetic_order": "ferromagnetic", "kind_of_order_is_decided_in_this_method": false}, "notes_on_the_results": {"notes": ["The remaining notes are on the crystal's structure and ground state.", "The magnetic order is undecided, since the runs disagree on how the lowest states rank."]}, "run_times": {"this_property": ["The learned potential PET-OMat, first guess at the structure, which DFT may not use (6 atoms): 9 s on 4 vCPUs (AMD EPYC).", "The learned potential PET-OMat, screening and relaxations of candidate slabs, 3 runs (at most 96 atoms): from 48 s (1 face) to 4.8 min (14 faces) on 16 vCPUs (AMD EPYC), summing to 7.0 min.", "r²SCAN+rVV10 relaxation in a fixed cell, 3 runs (spin-polarised, cell with vacuum): from 4.7 min (12 atoms, 54 k-points, 3 steps) to 48 min (24 atoms, 27 k-points, 13 steps) on 16 vCPUs, summing to 62 min.", "r²SCAN+rVV10 single point, 4 runs (spin-polarised): from 4.9 min to 28 min (both of those: 12 atoms, 112 k-points, cell with vacuum) on 16 vCPUs, summing to 43 min.", "r²SCAN+rVV10 single point, 2 runs (spin-polarised): 7.1 min (12 atoms, 672 k-points) and 34 min (24 atoms, 56 k-points, cell with vacuum) on 32 vCPUs.", "r²SCAN+rVV10 single point, with its SCF unconverged (12 atoms, 112 k-points, spin-polarised, cell with vacuum): 10 min on 16 vCPUs (Intel Xeon).", "Together these used 55 vCPU-hours.", "These runs were for 3 cuts of its faces together."]}}